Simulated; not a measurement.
{"formula": "MnNiGa", "space_group": "P6_3/mmc", "property": "orbital make-up of the electronic states", "method": {"name": "r²SCAN, with Löwdin's projections of the states", "program": "our DFT code", "known_error": "In our tests on 61 crystals, our DFT code and VASP agreed within 0.05 eV on a centre and 1 point on a share nine times in ten, but another choice of orbitals often changes a share by 10 to 60% of itself, and typically moves a centre by 0.1 eV, or by 0.3 for an early metal's d and 0.7 for a metal's p."}, "notes": ["Our DFT code projects the states on free atoms' orbitals, made orthogonal by Löwdin's method, and our own script averages over energy, so counts and shares are approximate.", "A shell's centre is the mean energy of the middle 80% of its filled states, over all its element's atoms, and its marks are the means around their 10% and 90% points. Its count includes its share of the bonds, so a formally empty shell has one too.", "Energies are from the Fermi level, and states are counted down to −12 eV, or −17 for Ga 4s and Ga 4p. A shell may have gaps between its marks, so its centre is a mean and needn't be a level. Weight in a distant band can pull a mark far out, and the centre too.", "Densities of states are of both spins, and are converged to about 5%, except beside narrow peaks and in dips. Those at the Fermi level are averaged over about 0.1 eV, so beside a steep edge they take in its tail.", "The rest of the states lies in shells that aren't named, such as most elements' outer s, or in no orbital, as between the atoms. Most metals' empty p shells aren't projected on, so their neighbours' counts and shares take in part of that weight.", "The remaining notes are on the crystal's structure and ground state.", "r²SCAN can give a metal moments that are too large, or that the real one lacks, and can choose the wrong order.", "r²SCAN's large moments on Mn made several metals' volumes over 5% too large in our tests."], "values": {"filled_shells": {"Mn 3d": {"electrons_per_atom": 5.6, "centre_eV": -3.03, "lower_mark_eV": -4.7, "upper_mark_eV": -1.3}, "Ni 3d": {"electrons_per_atom": 8.9, "centre_eV": -2.09, "lower_mark_eV": -3.6, "upper_mark_eV": -1.0}, "Ga 4s": {"electrons_per_atom": 1.3, "centre_eV": -7.33, "lower_mark_eV": -9.5, "upper_mark_eV": -3.1}, "Ga 4p": {"electrons_per_atom": 2.7, "centre_eV": -3.58, "lower_mark_eV": -7.0, "upper_mark_eV": -0.8}}, "states_at_the_fermi_level_per_eV_per_atom": 0.39, "mean_states_per_eV_per_atom_in_ranges_from_the_fermi_level": {"−1.5 to 0 eV": 0.75, "−0.3 to 0 eV": 0.42, "0 to 0.3 eV": 0.38, "0 to 1.5 eV": 0.47}, "shares_at_the_fermi_level_percent": {"Ni 3d": 35, "Ga 4p": 27, "Mn 3d": 26, "Ga 4s": 3, "the rest": 9}, "states_at_the_fermi_level_per_eV_per_atom_of_its_element": {"Mn 3d": 0.3, "Ni 3d": 0.4, "Ga 4s": 0.039, "Ga 4p": 0.31}}, "structure": {"cell": {"a": 4.106, "c": 5.329}, "sites": [["Mn", "2a", 0, 0, 0], ["Ni", "2c", "1/3", "2/3", 0.25], ["Ga", "2d", "1/3", "2/3", 0.75]], "relaxed_in": "r²SCAN", "starting_structure": "a calculated one from the Materials Project"}, "ground_state": {"method": "r²SCAN", "program": "our DFT code", "energy_above_hull_meV_per_atom": 0, "magnetic_order": "ferromagnetic"}, "notes_on_the_results": {"notes": ["Within 1.5 eV of the Fermi level the density of states, per eV and atom and averaged over about 0.1 eV, is highest (1.45) at −1.35 eV. Within 1.5 eV of the Fermi level it is lowest (0.33) at +1.15 eV."]}, "run_times": {"this_property": ["Our DFT code, r²SCAN single point with density of states (6 atoms, 700 k-points, 4,212-point k-mesh for the density of states, spin-polarised): 19 s on 16 vCPUs (AMD EPYC)."]}}